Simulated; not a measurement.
{"formula": "MgNi6Al8", "space_group": "R-3", "property": "Bader charges", "method": {"name": "r²SCAN, with Bader's analysis of the density", "program": "our DFT code", "known_error": "In our tests on over 100 crystals, our DFT code's and VASP's mean charges of an element differed by 0.01 e in the median, and by about 0.3 e at most, in perchlorates, where our DFT code's match a calculation with all the electrons."}, "notes": ["Sites are numbered by element in the order of the structure's list, and are given only where an element's atoms differ by 0.05 e or more.", "A Bader charge is not an oxidation state: in a salt it's usually smaller, and in an alloy it also counts how the atoms share the space.", "Our own script averages the atoms' charges, and gives any maximum of the density on a bond between two like atoms of a non-metal or metalloid to those atoms.", "Electrons between the atoms, as in an electride, count as an atom's unless the density has a maximum there."], "values": {"mean_charges_e": {"Mg": 1.57, "Ni": -2.51, "Al": 1.68}, "charges_of_unlike_sites_e": {"Al1": 1.81, "Al2": 1.64}, "mean_basin_volumes_Å3": {"Mg": 5.3, "Ni": 23.0, "Al": 7.9}}, "structure": {"cell": {"a": 7.009, "c": 14.601}, "sites": [["Mg", "3a", 0, 0, 0], ["Ni", "18f", 0.0002, 0.3408, 0.9506], ["Al", "6c", 0, 0, 0.3338], ["Al", "18f", -0.0003, 0.3325, 0.7841]], "relaxed_in": "r²SCAN", "starting_structure": "a calculated one from the Alexandria database"}, "ground_state": {"method": "r²SCAN", "program": "our DFT code", "energy_above_hull_meV_per_atom": 53, "magnetic_order": "none"}, "run_times": {"this_property": ["Our DFT code, r²SCAN single point with Bader charges (15 atoms, 484 k-points): 28 s on 16 vCPUs (AMD EPYC)."]}}